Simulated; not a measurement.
{"property": "capture of carriers at a defect's level", "host": "crystalline InGaZnO₄, with Ga and Zn ordered in rows", "formula": "InGaZnO4", "space_group": "P2/m", "defect": "Zn on a site of Ga next to a vacancy of In", "symbol": "Zn_Ga–v_In", "level": "(+1/0)", "lies_on": "site 2 of In's 2 kinds (6 O at a mean 2.19 Å in the crystal)", "series": ["Capture at the levels of Zn_Ga–v_In in crystalline InGaZnO₄, with Ga and Zn ordered in rows", "Capture at the (+1/0) level of Zn_Ga in crystalline InGaZnO₄, with Ga and Zn ordered in rows, alone and with a neighbouring defect", "Capture at the (+1/0) level of v_In in crystalline InGaZnO₄, with Ga and Zn ordered in rows, alone and with a neighbouring defect"], "method": "Every value is calculated by DFT, and not measured, in our plane-wave PAW DFT code. Each is under its method's name: the screened hybrid HSE06; DD-r²SCAN, which is r²SCAN with a share of 1/ε∞ = 0.247 of unscreened exact exchange; the middle-range hybrid HISS; or plain r²SCAN, whose gap is too narrow. The cell has 168 sites, on r²SCAN's lattice, with one mean-value k-point and smooth cutoffs centred on 510 eV (HSE06 and HISS) and 540 eV (DD-r²SCAN and r²SCAN). Each charge's start came from a search of many sites, shapes and spins in r²SCAN and HSE06, on an earlier build. HSE06 relaxed those starts. To find two states that a downhill path joins, one charge's structure is then given the other charge and relaxed. Each method relaxed both states at those spins, and followed each along the line through the minima, with closed shells kept unpolarised. Lower electronic states were searched for at both minima's structures, and not at the other points. The points take a looser SCF tolerance than the default, which moved a test's energy by under 0.2 meV. Where the carrier leaves its orbital on the defect, the difference of the two curves is extended as a straight line. Levels have Kumagai and Oba's correction (Phys. Rev. B 89, 195205), and count from that method's own band edges. The ions beyond the cell are added, as a second vibration that a point charge displaces, to the relaxation energies, Huang–Rhys factors, light, barriers and cross-sections. Cross-sections follow Alkauskas, Yan and Van de Walle (Phys. Rev. B 90, 075202), on each method's anharmonic curves. All take HSE06's electron–phonon coupling with the bands within 26 meV of the edge, uncorrected for the cell's charge, and a point charge's Sommerfeld factor at HSE06's harmonic mean mass. That analysis is by our own code. There is no spin–orbit coupling, dispersion term, vibrational entropy or narrowing of the gap by vibrations.", "lab_check": {"result": "This kind missed most of the marks that were set before it was compared with measurements. Only its levels passed. The figures are HSE06's, mostly for Si, Ge and GaN, and no gate oxide or silicon nitride was checked.", "levels": "Passed in HSE06 and DD-r²SCAN, and missed in the other two. 55 of 57 were found, and missed by 0.13 eV on average (10% of the gap), and by up to 0.67. DD-r²SCAN's missed by 0.13, HISS's by 0.18 and r²SCAN's by 0.28. Differences within a host missed by 0.14 eV, which is 90% of their mean size, though those over 0.2 eV had the right sign in 93% of pairs. The only three in oxides (Ga₂O₃ and ZnO) were all about 0.4 eV too shallow (34 to 71% of their depth). HSE06's gaps of GaN and AlN are 8% too narrow, and the other hybrids' 5 to 16% too wide. Oxides' gaps may be further off.", "relaxation_energies": "Missed. 20 were too large by 0.17 eV on average (53% of the measured mean), as an offset and not a factor, and the other hybrids' were larger still. In GaN about 0.07 eV of that comes from how the measured ones are defined. Changes within a host were good to 28%, and those over 0.1 eV had the right sign in 96% of pairs. Ten phonon energies were 37% too low, largely as they leave out the ions beyond the cell.", "light": "Missed. All 16 energies were too low, by 0.45 eV on average (17%; DD-r²SCAN's missed by 12% and HISS's by 11%) and by up to 1.3 in ZnO, though changes over 0.2 eV within a host all had the right sign. Ten widths in GaN were within 11% on average, but their order was unreliable.", "cross_sections": "Missed badly. 30 of 44 got a value. The 16 that release under three times their relaxation energy were off by a median factor of 10, and by up to 10⁵. The other 14 were off by a median factor of about 6,000, and by up to 10¹⁰ or more, nearly all too low, as were all 7 at attractive centres.", "barriers": "Missed. The cross-sections' own had a value for only 11, which missed by 0.02 eV on average, or as much as their size. Of the 16 classical barriers on the curves, 8 were under 0.1 eV, and the rest were 0.12 to 2.3 eV. So a high barrier or a small cross-section here doesn't show that the real capture is slow."}, "known_error": "A random sample, of 69 levels of 25 defects, was repeated in HSE06 in a cell about twice as large, at one k-point. In gaps over 2 eV the levels moved by 0.3% of the gap on average, the relaxation energies by 1.5% of their mean and the barriers by 5% of theirs. In narrower gaps those were 1.3%, 7% and 27%, the last mostly in a few cases. Cross-sections typically moved under twofold, but at worst by over 10⁵ (in Ge). By the later, fuller set of those repeats, about one in nine distances between the minima, and one in seven Huang–Rhys factors, moved by 10% or more. Searching 26 crossings in all coordinates changed their barriers by about 20% of their mean, and lowered 5 by over 0.1 eV. In a small cell, VASP's HSE06 repeated 172 sums of the two relaxation energies to 0.3% of their mean in the wider gaps, and to 0.5% in the narrower. In one more it ended in another electronic state, and was 55% higher. A barrier that rests on an extended curve is rough. Searching 61 defects again, with three times the random moves, found a lower state at 7 of their 183 stable charges (4%).", "definitions": "Q is the mass-weighted distance along the straight line from the higher charge's minimum (x = 0) to the lower's (x = 1). A charge's relaxation energy is its energy at the other's structure above its own minimum. Its phonon energy is from the cell's curvature along Q about that minimum, and its Huang–Rhys factor counts the phonons in its relaxation. A barrier on the curves is the least classical energy at which the two states meet, with the carrier at its band's edge. Tunnelling or a crossing off the line can make a real activation energy far lower, and a repulsive centre's field adds to it. Marcus's is (released − λ)²/4λ, for the mean relaxation energy λ, where the two are within twofold. A capture is inverted if it releases more than the final charge's relaxation energy. Light's energies are vertical ones, between the level and that band's edge. They're given where they lie in the gap and both charges keep the carrier on the defect, and don't show that it glows. A width is at half height, for a Gaussian. It takes one vibration along the line for all those in the cell, and so is narrower than they would give wherever soft and stiff ones both take part. A cross-section is for direct capture by many phonons alone, into one final structure, and is the coefficient over √(3kT/m), with the density-of-states mass. It leaves out capture through excited or hydrogen-like states, other vibrations, Auger capture and light, so a real one can be far larger. The carrier is taken to be in its band, though many oxides trap holes by themselves. A host's atom between the sites, with an empty site beside it, has sometimes just swung aside by about 1 Å, with its bonds whole. A small v is a vacancy.", "notes_with_values_in_HSE06_unless_they_name_another_method": ["Some of these results are doubtful; see the notes after them."], "band_gap_eV": {"HSE06": 3.02, "DD-r²SCAN": 4.08, "HISS": 4.04, "r²SCAN": 1.79}, "level_above_valence_band_eV": {"HSE06": 0.48, "DD-r²SCAN": 1.14, "HISS": 1.07, "r²SCAN": 0.06}, "distance_between_the_minima_u½Å": {"HSE06": 3.95, "DD-r²SCAN": 4.0, "HISS": 4.09, "r²SCAN": 1.67}, "longest_move_of_an_atom_Å": {"HSE06": 0.25, "DD-r²SCAN": 0.24, "HISS": 0.23, "r²SCAN": 0.12}, "part_of_each_relaxation_energy_from_ions_beyond_the_cell_eV": 0.26, "states": [{"charge": 1, "net_spin_μB": 3, "structure_in_HSE06": "One O lies between the sites, with 1 O at 1.30 Å and 1 In at 2.23 Å. One Zn lies on a 5-fold site of Ga, with 4 O at 1.92 to 2.04 Å. A 6-fold site of In is empty, 1.42 Å from the O and 3.76 Å from the Zn. A 4-fold site of O is empty, 1.75 Å from the O and 2.13 Å from the Zn. The two empty sites are 2.21 Å apart. Those two atoms are 3.67 Å apart. Of the host's other atoms, these have drawn together: In–O from 3.38 to 2.23 Å. Of the host's other atoms, these have drawn apart: In–O from 2.17 to 2.88 Å.", "relaxation_is_a_rough_one_from_an_extended_curve_in": "HSE06 and r²SCAN", "relaxation_energy_eV": {"HSE06": 1.18, "DD-r²SCAN": 1.04, "HISS": 1.23, "r²SCAN": 0.42}, "phonon_energy_meV": {"HSE06": 22, "DD-r²SCAN": 24, "HISS": 24, "r²SCAN": 22}, "Huang_Rhys_factor": {"HSE06": 45.0, "DD-r²SCAN": 37.0, "HISS": 44.0, "r²SCAN": 11.0}}, {"charge": 0, "net_spin_μB": 2, "structure_in_HSE06": "One O lies between the sites, with 1 O at 1.30 Å and 1 In at 2.22 Å. One Zn lies on a 5-fold site of Ga, with 4 O at 1.92 to 2.04 Å. A 6-fold site of In is empty, 1.57 Å from the O and 3.76 Å from the Zn. A 4-fold site of O is empty, 1.93 Å from the O and 2.14 Å from the Zn. The two empty sites are 2.21 Å apart. Those two atoms are 3.90 Å apart. Of the host's other atoms, these have drawn together: In–O from 3.38 to 2.23 Å. Of the host's other atoms, these have drawn apart: In–O from 2.17 to 2.88 Å.", "relaxation_energy_eV": {"HSE06": 1.36, "DD-r²SCAN": 1.49, "HISS": 1.58, "r²SCAN": 0.5}, "phonon_energy_meV": {"HSE06": 27, "DD-r²SCAN": 28, "HISS": 28, "r²SCAN": 27}, "Huang_Rhys_factor": {"HSE06": 45.0, "DD-r²SCAN": 48.0, "HISS": 51.0, "r²SCAN": 13.0}}], "electron_capture": {"reaction": "Zn_Ga–v_In(+1) + e⁻ → Zn_Ga–v_In(0)", "centre": "attractive", "energy_released_eV": {"HSE06": 2.54, "DD-r²SCAN": 2.94, "HISS": 2.98, "r²SCAN": 1.73}, "barrier_rests_on_an_extended_curve_in": "HSE06, DD-r²SCAN, HISS and r²SCAN", "Marcus's_barrier_eV": {"HSE06": 0.32, "DD-r²SCAN": 0.56, "HISS": 0.44, "r²SCAN": 0.88}, "emitted_light_eV": {"HSE06": 1.18, "DD-r²SCAN": 1.46, "HISS": 1.4, "r²SCAN": 1.23}, "its_width_at_0_K_eV": {"HSE06": 0.46, "DD-r²SCAN": 0.51, "HISS": 0.52, "r²SCAN": 0.38}, "absorbed_light_that_frees_the_carrier_eV": {"DD-r²SCAN": 3.98}, "doubts_on_the_cross_section": "An attractive centre often captures much faster through its hydrogen-like states.", "direct_multiphonon_cross_section_at_300_K_cm²": {"HSE06": 7.8e-19, "DD-r²SCAN": 1.4e-19, "HISS": 3e-19}, "its_range_among_the_hybrids_in_decades": 0.7, "in_HSE06": {"coupling_eV_per_u½Å": 0.018, "coupling_taken_at": "Zn_Ga–v_In(+1)", "Sommerfeld_factor_at_300_K": 6.9, "coefficient_at_300_K_cm³_per_s": 1.8e-11, "cross_section_cm²": {"150 K": 6.8e-20, "450 K": 4.5e-18}, "its_activation_energy_near_300_K_eV": 0.11}}, "hole_capture": {"reaction": "Zn_Ga–v_In(0) + h⁺ → Zn_Ga–v_In(+1)", "centre": "neutral", "energy_released_eV": {"HSE06": 0.48, "DD-r²SCAN": 1.14, "HISS": 1.07, "r²SCAN": 0.06}, "barrier_rests_on_an_extended_curve_in": "HSE06, DD-r²SCAN, HISS and r²SCAN", "barrier_on_the_curves_eV": {"DD-r²SCAN": 0.01, "HISS": 0.03, "r²SCAN": 0.08}, "Marcus's_barrier_eV": {"HSE06": 0.12, "DD-r²SCAN": 0.0, "HISS": 0.02, "r²SCAN": 0.09}, "emitted_light_eV": {"DD-r²SCAN": 0.1}, "absorbed_light_that_frees_the_carrier_eV": {"HSE06": 1.84, "DD-r²SCAN": 2.63, "HISS": 2.65, "r²SCAN": 0.56}, "direct_multiphonon_cross_section_at_300_K_cm²": {"HSE06": 5.1e-17, "DD-r²SCAN": 3.4e-15, "HISS": 1.4e-15}, "its_range_among_the_hybrids_in_decades": 1.8, "in_HSE06": {"coupling_eV_per_u½Å": 0.0096, "coupling_taken_at": "Zn_Ga–v_In(+1)", "Sommerfeld_factor_at_300_K": 1.0, "coefficient_at_300_K_cm³_per_s": 4.1e-10, "cross_section_cm²": {"150 K": 7.1e-18, "450 K": 1.2e-16}, "its_activation_energy_near_300_K_eV": 0.06}}, "agreement_between_methods": {"the_level_lies": {"in the gap's lower half": "HSE06, DD-r²SCAN, HISS and r²SCAN"}, "the_lower_barrier_on_the_curves_is": {"the hole's": "HSE06, DD-r²SCAN, HISS and r²SCAN"}, "the_electron's_capture_is": {"inverted": "HSE06, DD-r²SCAN, HISS and r²SCAN"}, "the_hole's_capture_is": {"not inverted": "HSE06, HISS and r²SCAN", "inverted": "DD-r²SCAN"}, "range_of_λ_among_the_hybrids_as_percent_of_its_mean": 11}, "atoms_in_HSE06": {"orbital_that_takes_the_carrier": "By Löwdin's projections at x = 0.5 and one k-point, which can make like atoms differ, it has 74% on O10 (mostly p) and 5% on O4 (mostly p), and 2% on the half of the atoms that is furthest from the defect.", "bonds_and_near_distances_that_change_most_Å_from_+1_to_0": ["Zn2–O4 2.570 → 2.344", "Ga1–O12 2.024 → 2.225", "O10–In3 2.290 → 2.096", "O10–Ga1 2.024 → 1.855", "O2–O7 4.383 → 4.549", "O7–O1 3.699 → 3.864", "In4–O10 2.273 → 2.112", "O10–O1 2.900 → 3.061", "O13–Ga2 2.279 → 2.156"], "columns": "atom | place at x = 0, in Å from the defect's middle | move to x = 1, in Å | moments at x = 0 and 1, in μB | Bader charges likewise", "nearest_atoms": ["Zn1 | -0.18 0.65 -2.23 | 0.00 -0.01 -0.01 | 0.00 0.00 | 1.32 1.31", "O1 | 0.58 -0.08 1.29 | 0.05 0.08 0.24 | 0.52 0.51 | -0.32 -0.32", "O2 | 1.41 -0.68 2.08 | 0.13 0.05 0.11 | 0.41 0.41 | -0.43 -0.43", "O3 | 1.35 1.58 -1.55 | -0.02 0.00 0.00 | 0.00 0.00 | -1.31 -1.31", "O4 | -0.12 -1.28 -2.11 | 0.00 -0.02 -0.14 | 0.03 0.01 | -1.31 -1.32", "O5 | -1.84 1.66 -2.23 | 0.00 -0.01 0.01 | 0.00 0.00 | -1.32 -1.33", "O6 | -0.08 0.70 -4.26 | 0.00 0.02 -0.01 | 0.00 0.00 | -1.33 -1.33", "In1 | 1.59 1.81 0.65 | -0.01 -0.01 0.00 | 0.01 0.01 | 1.97 1.96", "O7 | -2.03 -2.31 -0.09 | 0.01 0.01 -0.01 | 0.88 0.88 | -0.73 -0.73", "O8 | -0.22 -3.33 2.21 | 0.01 -0.01 0.00 | 0.01 0.01 | -1.30 -1.31", "In2 | -1.95 1.63 1.26 | -0.01 0.01 -0.01 | 0.00 0.00 | 1.94 1.94", "O9 | -2.07 -0.20 2.25 | 0.00 0.00 -0.02 | 0.01 0.01 | -1.29 -1.29", "O10 | 1.70 -2.30 -0.20 | 0.01 0.00 0.02 | 0.87 0.01 | -0.75 -1.32", "O11 | -0.12 2.46 1.85 | -0.02 0.02 0.00 | 0.03 0.02 | -1.28 -1.28", "In3 | 3.29 -1.27 1.08 | -0.07 -0.07 -0.17 | 0.02 0.01 | 1.98 1.98", "Zn2 | -0.22 -1.24 -4.68 | 0.03 -0.02 0.09 | 0.00 0.00 | 1.35 1.35", "In4 | 1.41 -4.11 1.15 | 0.01 0.10 -0.12 | 0.01 0.00 | 1.99 1.99", "Ga1 | 1.47 -2.20 -2.20 | 0.03 -0.01 0.19 | 0.01 0.00 | 1.99 1.99", "O12 | 1.47 -2.16 -4.23 | 0.03 -0.02 -0.01 | 0.00 0.00 | -1.34 -1.34", "O13 | 3.16 -1.19 4.34 | 0.01 -0.02 0.10 | 0.01 0.01 | -1.34 -1.33", "Ga2 | 3.17 -1.21 6.62 | 0.01 -0.01 -0.03 | 0.00 0.00 | 1.98 1.99"]}, "curves_in_HSE06": {"columns": "x | Q in u½Å | the cell's energy in eV above its own minimum, of Zn_Ga–v_In(+1) | of Zn_Ga–v_In(0). Brackets mark a point that the curve leaves out, as one charge's electrons are changing their state there or before it, and a dash one that wasn't obtained.", "points": ["-1.61 | -6.38 | 2.625 | –", "-1.21 | -4.77 | 1.415 | –", "-0.80 | -3.16 | 0.606 | –", "-0.39 | -1.55 | 0.144 | (1.520)", "0.00 | 0.00 | 0.000 | 1.102", "0.25 | 0.99 | 0.058 | 0.657", "0.50 | 1.98 | 0.223 | 0.306", "0.75 | 2.96 | (0.401) | 0.080", "1.00 | 3.95 | (0.441) | 0.000", "1.33 | 5.28 | (0.650) | 0.160", "1.64 | 6.48 | (1.127) | 0.623", "1.94 | 7.66 | (1.921) | 1.425", "2.23 | 8.83 | – | 2.629"]}, "host_crystal": {"primitive_cell_Å": ["6.6346 0.0248 0.0275", "-1.6479 2.8543 0.0000", "1.6985 0.9806 8.6074"], "supercell_matrix": [[-2, -3, 1], [0, 3, -1], [-1, -3, -1]], "nearest_image_Å": 13.2, "means_over_directions_in_r²SCAN": {"optical_permittivity": 4.05, "static_permittivity": 11.9, "mean_longitudinal_optical_phonon_meV": 70}, "masses_of_one_band_and_valley_in_HSE06": {"electron": {"density_of_states": 0.25, "harmonic_mean": 0.25}, "hole": {"density_of_states": 2.1, "harmonic_mean": 1.7}}}, "notes_on_the_results": {"notes_with_values_in_HSE06_unless_they_name_another_method": ["The search for starts, in HSE06 or r²SCAN, met a state well under its own lowest Zn_Ga–v_In(+1), at this charge or another, in which the host had rearranged further or another defect had formed. That state wasn't taken as a start.", "In r²SCAN the search's lowest Zn_Ga–v_In(+1) had a net spin of 1 μB, but that method's values here are at HSE06's spin.", "The search for starts, in HSE06 or r²SCAN, met a state well under its own lowest Zn_Ga–v_In(0), at this charge or another, in which the host had rearranged further or another defect had formed. That state wasn't taken as a start.", "In HSE06, DD-r²SCAN and HISS the carrier changes its orbital on the defect between the minima. The curves keep to one orbital, so barriers beyond that change are less sure.", "In r²SCAN an atom ended over 0.25 Å from its start, so the values are for another structure than HSE06's."]}, "run_times": ["HSE06 relaxation and search for lower electronic states in our DFT code, 3 runs (167 atoms): 30 to 47 s each on one H100.", "HSE06 in our DFT code: both charges' relaxations, the points of both curves, and the searches for lower electronic states (167 atoms): 354 s on one H100.", "HSE06 relaxation of the perfect supercell, and band edges in the primitive cell, in our DFT code (168 atoms): 20 s on one H200.", "HSE06 electron–phonon couplings with the band edges in our DFT code (167 atoms): 225 s on one H100.", "DD-r²SCAN in our DFT code: both charges' relaxations, the points of both curves, and the searches for lower electronic states (167 atoms): 470 s on one H100.", "DD-r²SCAN relaxation of the perfect supercell, and band edges in the primitive cell, in our DFT code (168 atoms): 27 s on one H200.", "HISS in our DFT code: both charges' relaxations, the points of both curves, and the searches for lower electronic states (167 atoms): 479 s on one H100.", "HISS relaxation of the perfect supercell, and band edges in the primitive cell, in our DFT code (168 atoms): 41 s on one H200.", "r²SCAN in our DFT code: both charges' relaxations, the points of both curves, and the searches for lower electronic states (167 atoms): 2,086 s on 32 vCPUs (AMD EPYC 9755).", "r²SCAN relaxation of the perfect supercell, and band edges in the primitive cell, in our DFT code (168 atoms): 18 s on 32 vCPUs (AMD EPYC)."]}